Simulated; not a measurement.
{"property": "core-level binding energies and their shifts (XPS)", "surface": "bare cubic TaN(100), distorted", "species": "SiI4 (silicon tetraiodide), after a reaction on the surface. It is split into I2Si (bonded to the surface's Ta) and 2 × I (bonded to the surface's Ta). Within the adsorbate 2 I–Si bonds opened.", "structure_from": "r²SCAN+rVV10 in our DFT code relaxed it, after a search with a learned potential. That search was for the whole adsorbate and met this product on the way, so other products may lie lower, and the barrier to it wasn't calculated. In that functional it lies at -5.56 eV from the clean slab and the free adsorbate.", "series": ["Core levels of the products of the adsorption of the compounds SiX4 on bare cubic TaN(100), distorted, changing the ligands", "Core levels of the products of the adsorption of the compounds MI4 on bare cubic TaN(100), distorted, changing the central atom M"], "slab": "The slab was cut from the bulk crystal, with 3 atomic layers. The lowest is held at the bulk's places. The best arrangements from annealing with the learned potential PET-MAD-S were at most 0.01 eV lower in DFT. Here its cell has 48 Ta, 48 N, Si and 4 I in all, on 1.54 nm², which makes 0.65 of the added species per nm². Real cubic TaN has vacancies. This perfect, thin slab distorts, which lifts one top N in four and lowers the energy by about 0.17 eV for each top Ta. That pattern is this cell's, not a measured one, and an adsorbate can change it. The clean face is metastable, as a rearranged form of a slab of 64 atoms lies about 0.9 eV lower in r²SCAN+rVV10.", "definition": "A binding energy is the energy that takes one electron out of that atom's core shell, with the other electrons relaxed and the nuclei held, as in the main line of an X-ray photoelectron spectrum (XPS). It counts from the Fermi level. For a shift from a gas, the clean face's work function is added. A shift is this line less the other, so that a positive one is a higher binding energy. Its initial-state part is the change in the depth of the shell's Kohn–Sham level without a hole, and its final-state part is the rest, which is negative where the hole is better screened. Satellites, multiplets and vibrations are left out.", "method": "Plane-wave PAW DFT in VASP 6.6.1, in r²SCAN, RPBE and PBEsol, all on that one structure, with a cutoff of 450 eV, real-space projectors, Gaussian smearing of 0.15 eV, a Γ-centred 3×3 mesh, and the Coulomb kernel cut off across the vacuum. The PAW files are Ta_pv, N_GW, Si_GW and I. Each energy is the difference of two self-consistent total energies, with and without the hole (ΔSCF). The hole is spherical and has no spin, and the rest of the core is frozen. The runs have no spin. The electron goes to the Fermi level. Our own classical correction, for a charge and its mirror image with the calculated dipole, takes out the repulsion of the hole's periodic images. Charges are Bader's, from critic2, and count the hole's own. They're only a rough guide to a shift, since a hole makes its atom's basin swell, and the border between two atoms of one element moves easily. So a species' gain of Bader electrons overstates what the hole draws from the slab, most of all where its atom is bonded to the surface. A bond here is a distance within about 0.4 Å of the sum of two covalent radii.", "scale": "The calculation gives only differences, so each functional is made to match one measured line of each element, which no shift depends on: Si 2p3/2 at 107.1 eV in SiH4 gas (our estimate from the 107.3 eV that Ozaki et al., 2016 give for Si 2p, which we take for the doublet's centre); I 3d5/2 at 627.56 eV in HI gas (as given by Beach, 1985); Ta 4f7/2 at 21.6 eV from the Fermi level in tantalum (as given by the X-Ray Data Booklet); N 1s at 405.52 eV in NH3 gas (as given by Jana and Herbert, 2023).", "known_errors": "Our lab check was on faces of metals, clean and with atoms or small molecules. r²SCAN missed 19 measured shifts of the substrate's own top atoms by 0.07 eV on average, or 20% of their mean size (RPBE by 0.06 eV and PBEsol by 0.06 eV), and by 0.1 at most, and had the right sign in 15 of the 15 of 0.2 eV or more. It missed 34 binding energies by 0.20 eV on average, or 0.05% (RPBE by 0.26 eV and PBEsol by 0.27 eV), and by 0.7 at most. In a change of those from one species or surface to another it missed by 0.29 eV, or 23% of the changes' mean size. That met our own marks. It had no case like this one, with such a species on this sort of substrate, so these values' errors may be larger. The scale of Ta is set in a metallic crystal, and carries over to other materials less well. On such scales r²SCAN's binding energies of gases were off from measurements by -0.1 to +0.1 eV for Sn, -1.2 to -0.3 eV for Ti, -1.1 to -0.3 eV for Cr, +0.3 to +0.4 eV for Fe and +0.2 to +0.9 eV for Co (at most 0.3%), and no other element was tested. A distance between such a line and another element's has that error too, and shifts between like compounds should be surer. On the molecules by which we chose the PAW files, r²SCAN's shifts differed on average from those of all-electron PySCF, whose whole core relaxes, by 0.18 eV for Si (7%; 6 molecules; 0.11 eV in the final-state part alone), 0.05 eV for I (1%; 3 molecules; 0.32 eV in the final-state part alone), 0.19 eV for Ta (6%; 3 molecules; 0.07 eV in the final-state part alone) and 0.04 eV for N (1%; 8 molecules; 0.02 eV in the final-state part alone). In tests on Al, Cu or Ru, a line moved by 0.02 eV on average and 0.07 at most with the holes twice as far apart, at the same coverage (6 holes, in PBEsol); by 0.01 eV on average and 0.02 at most with a finer k-mesh (6 holes, in PBEsol); by 0.04 eV on average and 0.14 at most with a cutoff of 600 eV and exact projectors (6 holes, in r²SCAN). At the top of a tall species the holes' distance moved one by 0.11 eV. No thicker slab of a metal was tested. No shift of a surface species from a free molecule was checked against measurements, and such a one also has the error of the face's vacuum level. The lines are for this coverage, and include the field of the species in the other cells. In three PBEsol tests outside metals, a quarter of the coverage moved a line by 0.14 to 0.37 eV, or 14 to 27% of the species' change to the vacuum level. A line also depends on its structure: bonds 0.02 Å shorter moved one molecule's Hf 4f by 0.22 eV.", "substrate": {"about": "Its own lines are of a hole in a supercell of 128 atoms of the bulk crystal, at the slab's calculated lattice. The scales' crystals have lattices of their own, so even a pure metal's line can differ a little from the one that sets its scale.", "doubt": "Ta's levels in the clean slab's middle lie 0.8 eV higher than the bulk's, from the Fermi level in r²SCAN. So the slab is probably too thin, or too distorted, and its lines and shifts may be off by as much.", "binding_energy_eV": {"Ta 4f7/2": {"r²SCAN": 24.02, "RPBE": 23.92, "PBEsol": 23.89}, "N 1s": {"r²SCAN": 398.42, "RPBE": 398.45, "PBEsol": 398.64}}, "clean_face's_work_function_eV": {"r²SCAN": 3.28, "RPBE": 3.18, "PBEsol": 3.49}, "work_function_with_the_species_in_r²SCAN_eV": 4.49}, "lines": [{"line": "Si 2p3/2", "atom": "Si1", "which_is": "Si in I2Si, bonded to 2 I, and to Ta of the surface", "atoms_like_it_with_itself": 1, "bond_lengths_ang": {"I": [2.79, 2.85], "surface Ta": [2.72]}, "height_over_the_clean_face's_outermost_heavy_atom_ang": 2.2, "binding_energy_eV": {"r²SCAN": 99.62, "RPBE": 99.68, "PBEsol": 99.84}, "shifts": [{"from": "free SiI4's Si bonded to 4 I", "eV": {"r²SCAN": -5.89, "RPBE": -5.64, "PBEsol": -5.38}, "initial-state_part_in_r²SCAN_eV": -3.67, "final-state_part_in_r²SCAN_eV": -2.22}], "in_r²SCAN": {"bader_charge_without_and_with_the_hole_e": [0.26, -0.09], "species'_gain_of_bader_electrons_with_the_hole": 0.99, "correction_for_the_hole's_images_already_included_eV": 0.0}}, {"line": "I 3d5/2", "atom": "I2", "which_is": "I, bonded to Ta of the surface", "atoms_like_it_with_itself": 2, "bond_lengths_ang": {"surface Ta": [2.8]}, "height_over_the_clean_face's_outermost_heavy_atom_ang": 2.2, "binding_energy_eV": {"r²SCAN": 619.28, "RPBE": 619.35, "PBEsol": 619.32}, "shifts": [{"from": "free SiI4's I bonded to Si", "eV": {"r²SCAN": -3.95, "RPBE": -3.89, "PBEsol": -3.7}, "initial-state_part_in_r²SCAN_eV": -1.92, "final-state_part_in_r²SCAN_eV": -2.03}], "in_r²SCAN": {"bader_charge_without_and_with_the_hole_e": [-0.53, 0.03], "species'_gain_of_bader_electrons_with_the_hole": 0.58, "correction_for_the_hole's_images_already_included_eV": -0.02}}, {"line": "I 3d5/2", "atom": "I3", "which_is": "I in I2Si, bonded to Si, and to Ta of the surface", "atoms_like_it_with_itself": 2, "bond_lengths_ang": {"Si": [2.85], "surface Ta": [2.85]}, "height_over_the_clean_face's_outermost_heavy_atom_ang": 2.3, "binding_energy_eV": {"r²SCAN": 619.7, "RPBE": 619.75, "PBEsol": 619.71}, "shifts": [{"from": "free SiI4's I bonded to Si", "eV": {"r²SCAN": -3.53, "RPBE": -3.49, "PBEsol": -3.31}, "initial-state_part_in_r²SCAN_eV": -1.37, "final-state_part_in_r²SCAN_eV": -2.16}], "in_r²SCAN": {"bader_charge_without_and_with_the_hole_e": [-0.47, 0.03], "species'_gain_of_bader_electrons_with_the_hole": 0.64, "range_of_the_like_atoms'_initial-state_shifts_from_this_one_eV": [0.0, 0.08], "correction_for_the_hole's_images_already_included_eV": -0.02}}, {"line": "Ta 4f7/2", "atom": "Ta4", "which_is": "surface Ta bonded to 5 N, and to I of the species", "atoms_like_it_with_itself": 4, "bond_lengths_ang": {"N": [2.19, 2.21, 2.23, 2.24, 2.29], "species I": [2.86]}, "height_over_the_clean_face's_outermost_heavy_atom_ang": -0.6, "binding_energy_eV": {"r²SCAN": 23.96, "RPBE": 23.81, "PBEsol": 23.78}, "shifts": [{"from": "the substrate's own line", "eV": {"r²SCAN": -0.06, "RPBE": -0.11, "PBEsol": -0.11}, "initial-state_part_in_r²SCAN_eV": -0.13, "final-state_part_in_r²SCAN_eV": 0.07}], "in_r²SCAN": {"bader_charge_without_and_with_the_hole_e": [1.88, 1.36], "range_of_the_like_atoms'_initial-state_shifts_from_this_one_eV": [-0.03, 0.08], "correction_for_the_hole's_images_already_included_eV": 0.0}}, {"line": "Ta 4f7/2", "atom": "Ta5", "which_is": "surface Ta bonded to 5 N, and to Si of the species", "atoms_like_it_with_itself": 1, "bond_lengths_ang": {"N": [2.17, 2.19, 2.23, 2.28, 2.34], "species Si": [2.72]}, "height_over_the_clean_face's_outermost_heavy_atom_ang": -0.5, "binding_energy_eV": {"r²SCAN": 23.58, "RPBE": 23.44, "PBEsol": 23.4}, "shifts": [{"from": "the substrate's own line", "eV": {"r²SCAN": -0.44, "RPBE": -0.48, "PBEsol": -0.49}, "initial-state_part_in_r²SCAN_eV": -0.53, "final-state_part_in_r²SCAN_eV": 0.09}], "in_r²SCAN": {"bader_charge_without_and_with_the_hole_e": [1.75, 1.2], "correction_for_the_hole's_images_already_included_eV": 0.0}}], "agreement_of_the_functionals": {"shifts_whose_sign_they_agree_on": 4, "shifts_whose_sign_they_disagree_on": 0, "other_shifts_within_0.1_eV_of_zero_in_one_or_more": 1, "their_mean_span": "0.22 eV, or 8% of the shifts' mean size"}, "clean_face's_top_atoms'_binding_energies_in_r²SCAN_eV": ["Ta bonded to 5 N, 0.7 Å deep: 23.85"], "structure": {"about": "In Å, with z along the outward normal. The atoms with lines are numbered, and the rest of the species and the slab's nearest atoms follow.", "cell_ang": [[12.409, 0.0, 0.0], [0.0, 12.409, 0.0], [0.0, 0.0, 18.0]], "atoms": ["Si1 0.00 0.00 0.00", "I2 3.48 -0.26 0.03", "I3 -0.04 2.85 0.08", "Ta4 -3.10 -0.18 -2.77", "Ta5 0.15 -0.04 -2.72", "I -2.78 -0.18 0.07", "I -0.06 -3.38 0.05", "N 1.58 -1.67 -2.59", "N -4.65 -1.68 -2.46", "N 1.74 1.45 -2.53", "N -4.55 1.48 -2.55", "N -1.44 -1.68 -2.80", "N -1.50 1.46 -2.80", "N -3.00 0.06 -4.99", "N 0.12 -0.26 -5.04", "Ta 0.19 -3.32 -2.74", "Ta 3.14 -0.14 -2.75", "Ta -4.41 -1.66 -4.82", "Ta 0.18 2.93 -2.76", "Ta 1.51 1.42 -4.78", "Ta -6.04 -0.08 -2.89", "Ta -3.08 -3.13 -2.88", "Ta -1.59 -1.64 -4.97", "Ta -1.28 1.44 -4.95", "Ta -4.68 1.41 -4.86", "Ta 1.79 -1.65 -4.84", "Ta -3.10 3.09 -2.87", "N 4.76 -1.71 -2.79", "N 1.79 -4.80 -2.48", "N -1.48 -4.80 -2.80", "N -7.62 1.48 -2.77"]}, "run_times": ["the ground state of a slab in VASP, in PBEsol and then RPBE and then r²SCAN (101 atoms): 1,835 s on 16 vCPUs (Intel Xeon).", "a core hole of a slab in VASP, in PBEsol and then RPBE and then r²SCAN, 5 runs (101 atoms): 2,018 to 2,907 s each on 16 vCPUs (AMD EPYC, Intel Xeon)."]}